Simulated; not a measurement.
{"formula": "MgZnSe2", "space_group": "P-4m2", "property": "a dopant's or impurity's charge states, levels and formation energy", "of": {"defect": "Zr on Zn's site"}, "series": ["Guests on Zn's site in MgZnSe2 (P-4m2)", "Zr on Zn's site in different crystals"], "results": {"r²SCAN+rVV10": {"method": {"name": "r²SCAN+rVV10 supercell at one k-point, searched from several starting structures in PBEsol, corrected for its size, and set against HSE06's band edges, with the energies of the states that are stable or nearly so from a larger supercell of 96 atoms", "program": "VASP 6.6.1 for the supercells and the alignment of the band edges, and our DFT code for the host's permittivities, gap in HSE06 and competing phases, with our own scripts for the search, the relaxations and the size correction", "known_error": "As it's run here, against 33 measured levels of 4d and 5d metals on a site (21 in Si or Ge), this method was 0.18 eV off on average, or 14% of the gap (35% at worst), and mostly too high, where guessing mid-gap is 26% off. Any that it didn't find in the gap (5) count as at its edge. That passed our mark. The tests of the method as it's run here weren't blind: the calculation, and our rules for which values count, were refined after results on those cases had been seen, though nothing was fitted to them. Formation energies were checked only for 8 interstitial 3d metals in Si, and were 0.43 eV (16%) from measured ones on average, and mostly too low.", "formation_energies": "They are VASP's, all lowered by 0.01 eV, which is our DFT code's difference from it on single points at a charge of +2, each with its own elements. That is because VASP's PAW files here are lighter."}, "values": {"host_band_gap_in_HSE06_eV": 2.94, "stable_charges": [2, 1, 0], "transition_levels": [{"charges": "+2/+1", "above_valence_band_eV": 1.58, "below_conduction_band_eV": 1.37}, {"charges": "+1/0", "above_valence_band_eV": 2.6, "below_conduction_band_eV": 0.35}], "formation_energy_with_fermi_level_at_valence_band_top_eV": {"+2": -1.6, "+1": -0.03, "0": 2.57, "-1": 5.71, "-2": 9.31}, "formation_energy_with_fermi_level_in_mid_gap_eV": 1.34, "growth_for_these_energies": {"favours_the_defect": "most", "chemical_potentials_from_elements_at_0_K_eV": {"Zr": -1.59, "Zn": -0.04}, "in_equilibrium_with": ["the phases into which the crystal would decompose, in its place", "solid ZrZn₁₂ from Alexandria", "solid ZnSe from the Materials Project", "solid Zr₂Se₃ (structure by analogy)"]}, "unpaired_electrons": {"+2": 0, "+1": 1, "0": 2}, "capture_of_a_carrier": {"charge_before": 1, "captures": "hole", "zero_phonon_line_eV": 1.58, "relaxation_energy_eV": 0.37, "mean_phonon_energy_meV": 28, "huang_rhys_factor": 13.2, "classical_barrier_to_nonradiative_capture_eV": 0.98, "emission_peak_if_radiative_eV": 1.21, "emission_width_at_300_K_eV": 0.34}}, "bader_charges": {"method": "Bader's partition of r²SCAN+rVV10's density in our DFT code, on VASP's structures and spins, in units of e. They are usually much smaller than formal charges.", "by_the_cell's_charge": {"+2": {"guest": 2.02, "atom_that_it_replaces": 0.85, "nearest_neighbours": [{"element": "Se", "count": 4, "mean_charge": -1.23, "in_the_perfect_crystal": -1.25}]}, "+1": {"guest": 1.75, "atom_that_it_replaces": 0.85, "nearest_neighbours": [{"element": "Se", "count": 4, "mean_charge": -1.3, "in_the_perfect_crystal": -1.25}]}, "0": {"guest": 1.4, "atom_that_it_replaces": 0.85, "nearest_neighbours": [{"element": "Se", "count": 4, "mean_charge": -1.37, "in_the_perfect_crystal": -1.25}]}}}, "second_code": {"method": "Our DFT code repeated the stable states in r²SCAN+rVV10 as single points on VASP's structures and spins, with its own PAW files and its own energies of the elements. It then searched each for a lower electronic state, with the spin free and the atoms held. The structures, the band edges, any change in a larger supercell and any hydrogen-like estimate are taken from the first calculation, so those aren't checked.", "levels_above_valence_band": {"(+2/+1)": {"VASP_eV": 1.58, "dft_eV": 1.59, "difference_as_percent_of_the_gap": 0.5}, "(+1/0)": {"VASP_eV": 2.6, "dft_eV": 2.6, "difference_as_percent_of_the_gap": 0.3}}, "formation_energy_from_the_elements_in_mid_gap": {"VASP_eV": -0.2, "dft_eV": -0.21, "difference_as_percent": -4.9}, "search_by_charge": {"+2": "It found no state more than 0.05 eV lower.", "+1": "It found no state more than 0.05 eV lower.", "0": "It found no state more than 0.05 eV lower."}}, "g0w0": {"method": "Our DFT code ran G₀W₀ from r²SCAN, without spin–orbit coupling, on the host's own cell, with a k-mesh of 4×4×3, and on the defect's closed shells, with the supercell's 48 sites and one k-point. A closed shell's quasiparticle gives the level with the atoms held, and our own code corrects that for the cell's size, taking its charge as a point. VASP's energy of the relaxation that follows is added where an electron leaves, and subtracted where one arrives. A level that takes several electrons at once is the mean of its steps. These levels weren't converged in the cell's size or checked against measurements, and a d or f level can depend strongly on the functional from which G₀W₀ starts.", "host's_gap_eV": 3.52, "levels": {"(+2/+1)": {"r²SCAN+rVV10's_level_as_percent_of_HSE06's_gap": 54, "G₀W₀'s_level_above_its_valence_band_eV": 1.96, "as_percent_of_its_gap": 56, "steps": [{"from_charge": 2, "to_charge": 1, "G₀W₀'s_level_with_the_atoms_held_eV": 2.19, "r²SCAN+rVV10's_relaxation_energy_eV": 0.31, "change_in_a_larger_supercell_eV": 0.09}]}}}}, "HSE06": {"method": {"name": "HSE06 supercell at one k-point, with the atoms relaxed from where r²SCAN+rVV10 left them after a search in PBEsol, and corrected for its size, with r²SCAN+rVV10's changes of energy in a larger supercell of 96 atoms", "program": "Our DFT code, after the semilocal runs in VASP 6.6.1, with our own scripts for the search, the relaxations and the size correction", "known_error": "As it's run here, against 33 measured levels of 4d and 5d metals on a site (21 in Si or Ge), this method was 0.12 eV off on average, or 10% of the gap (32% at worst), and mostly too high, where guessing mid-gap is 26% off. Any that it didn't find in the gap (6) count as at its edge. That passed our mark. The tests of the method as it's run here weren't blind: the calculation, and our rules for which values count, were refined after results on those cases had been seen, though nothing was fitted to them."}, "values": {"host_band_gap_eV": 2.94, "stable_charges": [2, 1, 0], "transition_levels": [{"charges": "+2/+1", "above_valence_band_eV": 1.55, "below_conduction_band_eV": 1.4}, {"charges": "+1/0", "above_valence_band_eV": 2.63, "below_conduction_band_eV": 0.31}], "capture_of_a_carrier": {"charge_before": 1, "captures": "hole", "zero_phonon_line_eV": 1.55, "relaxation_energy_eV": 0.39, "mean_phonon_energy_meV": 29, "huang_rhys_factor": 13.4, "classical_barrier_to_nonradiative_capture_eV": 0.87, "emission_peak_if_radiative_eV": 1.16, "emission_width_at_300_K_eV": 0.35}}}, "DD-RSH-CAM": {"method": {"name": "DD-RSH-CAM supercell at one k-point, with the atoms relaxed from where r²SCAN+rVV10 left them after a search in PBEsol, and corrected for its size, with r²SCAN+rVV10's changes of energy in a larger supercell of 96 atoms", "program": "Our DFT code, after the semilocal runs in VASP 6.6.1, with our own scripts for the search, the relaxations and the size correction", "known_error": "As it's run here, against 31 measured levels of 4d and 5d metals on a site (21 in Si or Ge), this method was 0.17 eV off on average, or 13% of the gap (32% at worst), and mostly too high, where guessing mid-gap is 25% off. Any that it didn't find in the gap (6) count as at its edge. That passed our mark. It gave no value for 2 more. The tests of the method as it's run here weren't blind: the calculation, and our rules for which values count, were refined after results on those cases had been seen, though nothing was fitted to them."}, "values": {"host_band_gap_eV": 3.75, "stable_charges": [2, 1, 0], "transition_levels": [{"charges": "+2/+1", "above_valence_band_eV": 1.9, "below_conduction_band_eV": 1.85}, {"charges": "+1/0", "above_valence_band_eV": 3.01, "below_conduction_band_eV": 0.74}], "capture_of_a_carrier": {"charge_before": 1, "captures": "hole", "zero_phonon_line_eV": 1.9, "relaxation_energy_eV": 0.41, "mean_phonon_energy_meV": 30, "huang_rhys_factor": 13.9, "classical_barrier_to_nonradiative_capture_eV": 1.36, "emission_peak_if_radiative_eV": 1.49, "emission_width_at_300_K_eV": 0.36}}}}, "agreement": "The functionals r²SCAN+rVV10, HSE06 and DD-RSH-CAM agree that this defect can turn positive (a donor level), and that it is stable at a charge of +2, +1 and 0. A level counts here however deep it is, and needn't dope the crystal. Of the levels that can be compared, (+1/0) differs most: r²SCAN+rVV10, HSE06 and DD-RSH-CAM put it 88%, 89% and 80% of the way up their gaps, and differ by 9% of the gap. These results aren't independent: the hybrids start from r²SCAN+rVV10's structures and spins, or from each other's, and try no other charge, and r²SCAN+rVV10 takes HSE06's band edges.", "formation_energy_from_the_elements_in_mid_gap": {"about": "The guest comes from its element at 0 K, and any atom that it replaces returns to its own, so no compound limits their chemical potentials. The Fermi level is in the middle of HSE06's gap, and each method has its own lowest charge there. The elements have r²SCAN's structures and magnetic orders in each method, but for weak moments and moves worth under 0.05 eV, and any change that r²SCAN found in a larger supercell is added in each. Unless it's noted otherwise, the r²SCAN and rev-vdW-DF2 values are VASP's, shifted by our DFT code's difference from it on single points in r²SCAN. The HSE06 value comes from the same code and supercells as its levels, with no dispersion forces. The rev-vdW-DF2 value comes from single points in VASP on r²SCAN's structures and spins, at each charge within 0.5 eV of the lowest in r²SCAN. HSE06's and rev-vdW-DF2's formation energies haven't been checked against measurements. HSE06's value rests on elemental Zr, and a hybrid is poorly suited to a metal with partly filled d bands.", "r²SCAN+rVV10": {"program": "VASP, shifted towards our DFT code", "charge": 2, "energy_eV": -0.21}, "HSE06": {"program": "our DFT code", "charge": 2, "energy_eV": -0.04, "by_charge_with_fermi_level_at_valence_band_top_eV": {"+2": -2.98, "+1": -1.44, "0": 1.2}}, "rev-vdW-DF2": {"program": "VASP, shifted towards our DFT code", "charge": 2, "energy_eV": -0.02}, "agreement": {"on_the_sign": "too near zero to tell", "spread_eV": 0.19}}, "explaining_quantities": {"about": "These are for the first supercell, and the charges that came out stable, except those whose energy is only an estimate. Each functional relaxes from the last one's structure, and stops once it's predicted to gain under 8 meV more (16 in r²SCAN, after its first step), so distances may be a few hundredths of an Å off its own minimum, or still the last one's. One k-point can split bonds that should be equal, by as much as 6% for a soft centre in a narrow gap, and so a splitting of that size doesn't show a real distortion. A guest's move off its site may be false too. Orbitals are Kohn–Sham ones at the supercell's one k-point, which misses the band edges, and count from that functional's own valence-band top with no correction for the cell's charge, so they aren't transition levels. The nearest atoms needn't all be bonded.", "host_band_edges_on_r²SCAN+rVV10's_structure_with_the_mean_potentials_aligned": {"r²SCAN+rVV10": {"valence_band_top_eV": 0.0, "conduction_band_bottom_eV": 2.42}, "HSE06": {"valence_band_top_eV": -0.35, "conduction_band_bottom_eV": 2.6}}, "host_static_permittivity_in_r²SCAN_principal_values": [7.8, 8.1, 8.1], "r²SCAN+rVV10": {"moments_and_shares": "within VASP's atomic spheres", "nearest_atoms_of_the_replaced_atom_Å": {"Se": [2.47, 2.47, 2.47, 2.47]}, "by_charge": {"+2": {"no_atom_moved_in_this_functional": true, "nearest_atoms_Å": {"Se": [2.55, 2.55, 2.55, 2.55]}, "guest_off_its_site_Å": 0.01, "largest_move_of_a_host_atom_Å": 0.18, "the_cell's_moment_μB": 0, "highest_filled_orbital": {"eV": -0.33, "percent_on_the_guest": 0}, "lowest_empty_orbital": {"eV": 1.83, "percent_on_the_guest": 76}}, "+1": {"nearest_atoms_Å": {"Se": [2.61, 2.61, 2.62, 2.63]}, "guest_off_its_site_Å": 0.02, "largest_move_of_a_host_atom_Å": 0.17, "the_cell's_moment_μB": 1, "moment_on_the_guest_μB": 0.64, "highest_filled_orbital": {"eV": 1.67, "percent_on_the_guest": 78}, "lowest_empty_orbital": {"eV": 2.42, "percent_on_the_guest": 84}}, "0": {"nearest_atoms_Å": {"Se": [2.69, 2.69, 2.69, 2.69]}, "guest_off_its_site_Å": 0.01, "largest_move_of_a_host_atom_Å": 0.23, "the_cell's_moment_μB": 2, "moment_on_the_guest_μB": 1.2, "highest_filled_orbital": {"eV": 2.54, "percent_on_the_guest": 86}, "lowest_empty_orbital": {"eV": 3.4, "percent_on_the_guest": 37}}}}, "HSE06": {"moments_and_shares": "Hirshfeld's and Voronoi's, in our DFT code", "nearest_atoms_of_the_replaced_atom_Å": {"Se": [2.47, 2.47, 2.47, 2.47]}, "by_charge": {"+2": {"nearest_atoms_Å": {"Se": [2.54, 2.54, 2.54, 2.54]}, "guest_off_its_site_Å": 0.01, "largest_move_of_a_host_atom_Å": 0.18, "the_cell's_moment_μB": 0, "highest_filled_orbital": {"eV": -0.35, "percent_on_the_guest": 0}, "lowest_empty_orbital": {"eV": 2.5, "percent_on_the_guest": 60}}, "+1": {"nearest_atoms_Å": {"Se": [2.6, 2.6, 2.6, 2.6]}, "guest_off_its_site_Å": 0.01, "largest_move_of_a_host_atom_Å": 0.15, "the_cell's_moment_μB": 1, "moment_on_the_guest_μB": 0.76, "highest_filled_orbital": {"eV": 1.63, "percent_on_the_guest": 65}, "lowest_empty_orbital": {"eV": 3.17, "percent_on_the_guest": 65}}, "0": {"nearest_atoms_Å": {"Se": [2.66, 2.66, 2.66, 2.67]}, "guest_off_its_site_Å": 0.01, "largest_move_of_a_host_atom_Å": 0.2, "the_cell's_moment_μB": 2, "moment_on_the_guest_μB": 1.46, "highest_filled_orbital": {"eV": 2.58, "percent_on_the_guest": 69}, "lowest_empty_orbital": {"eV": 4.0, "percent_on_the_guest": 4}}}}, "DD-RSH-CAM": {"moments_and_shares": "Hirshfeld's and Voronoi's, in our DFT code", "nearest_atoms_of_the_replaced_atom_Å": {"Se": [2.48, 2.48, 2.48, 2.48]}, "by_charge": {"+2": {"nearest_atoms_Å": {"Se": [2.53, 2.53, 2.53, 2.53]}, "guest_off_its_site_Å": 0.01, "largest_move_of_a_host_atom_Å": 0.17, "the_cell's_moment_μB": 0, "highest_filled_orbital": {"eV": -0.37, "percent_on_the_guest": 0}, "lowest_empty_orbital": {"eV": 3.24, "percent_on_the_guest": 59}}, "+1": {"nearest_atoms_Å": {"Se": [2.59, 2.6, 2.6, 2.6]}, "guest_off_its_site_Å": 0.01, "largest_move_of_a_host_atom_Å": 0.14, "the_cell's_moment_μB": 1, "moment_on_the_guest_μB": 0.77, "highest_filled_orbital": {"eV": 1.58, "percent_on_the_guest": 65}, "lowest_empty_orbital": {"eV": 3.93, "percent_on_the_guest": 64}}, "0": {"nearest_atoms_Å": {"Se": [2.66, 2.66, 2.67, 2.67]}, "guest_off_its_site_Å": 0.01, "largest_move_of_a_host_atom_Å": 0.19, "the_cell's_moment_μB": 2, "moment_on_the_guest_μB": 1.48, "highest_filled_orbital": {"eV": 2.56, "percent_on_the_guest": 69}, "lowest_empty_orbital": {"eV": 4.78, "percent_on_the_guest": 19}}}}}, "structure": {"host": {"relaxed_in": "r²SCAN+rVV10", "relaxed_by": "our DFT code", "cell": {"a": 4.081, "c": 5.816}, "sites": [["Mg", "1a", 0, 0, 0], ["Zn", "1c", 0.5, 0.5, 0.5], ["Se", "2g", 0, 0.5, 0.2628]], "starting_structure": "an ordered model of a disordered alloy, made by putting other elements into a structure from the Materials Project or the Crystallography Open Database and relaxing it with the learned potential PET-OMat"}, "defect_in_r²SCAN+rVV10": {"supercell_vectors_Å": [[-4.081, -8.161, -5.816], [4.081, -8.161, 5.816], [-8.161, 4.081, 5.816]], "the_16_nearest_atoms_from_the_guest_by_charge_Å": {"+2": [["Se", -2.11, 0.0, -1.42], ["Se", 0.0, 2.13, 1.39], ["Se", 2.12, 0.01, -1.41], ["Se", 0.0, -2.14, 1.39], ["Mg", 2.11, 2.04, 2.96], ["Mg", 2.11, -2.05, 2.96], ["Mg", -2.11, -2.05, 2.96], ["Mg", -2.11, 2.04, 2.97], ["Mg", 2.04, -2.1, -2.98], ["Mg", -2.03, -2.11, -3.0], ["Mg", -2.03, 2.1, -3.0], ["Mg", 2.04, 2.12, -2.99], ["Zn", -4.21, 0.0, 0.07], ["Zn", 0.0, 4.22, -0.11], ["Zn", 4.22, 0.0, 0.1], ["Zn", 0.01, -4.22, -0.11]], "+1": [["Se", 0.01, -2.19, 1.42], ["Se", -2.19, 0.01, -1.43], ["Se", 0.0, 2.21, 1.42], ["Se", 2.22, 0.02, -1.41], ["Mg", 2.08, -2.05, 2.94], ["Mg", 2.07, -2.06, -2.94], ["Mg", -2.05, -2.06, -2.96], ["Mg", -2.07, -2.04, 2.96], ["Mg", 2.08, 2.06, 2.95], ["Mg", -2.05, 2.08, -2.97], ["Mg", -2.07, 2.07, 2.97], ["Mg", 2.07, 2.1, -2.95], ["Zn", 0.03, -4.19, -0.06], ["Zn", -4.2, 0.0, 0.04], ["Zn", -0.01, 4.21, -0.06], ["Zn", 4.23, 0.02, 0.07]], "0": [["Se", 0.0, -2.22, 1.51], ["Se", 0.0, 2.23, 1.5], ["Se", -2.23, 0.0, -1.5], ["Se", 2.24, 0.02, -1.49], ["Zn", 0.03, -4.14, -0.01], ["Mg", 2.08, -2.06, -2.94], ["Zn", -0.02, 4.15, -0.01], ["Mg", 2.08, -2.07, 2.94], ["Mg", -2.07, -2.06, 2.96], ["Mg", -2.08, -2.06, -2.96], ["Mg", 2.07, 2.08, 2.94], ["Mg", -2.07, 2.07, -2.96], ["Mg", -2.07, 2.08, 2.95], ["Mg", 2.08, 2.08, -2.95], ["Zn", -4.17, -0.01, -0.01], ["Zn", 4.17, 0.02, 0.02]]}}}, "notes": {"on all the methods": ["Charges from +2 to −2 were calculated, in a supercell of 48 atoms whose images lie 10.8 Å apart. There, at one mean-value k-point, away from Γ, VASP relaxed 52 defect structures with PBEsol, and then, with r²SCAN+rVV10, the best at each charge that the defect held. A relaxation stops, often at its first step in the second functional, once it is predicted to gain under 4 meV more in the first or 8 meV in the second (16 after its first step), and that gain is counted. One that runs out of steps may have up to 50 meV left. The size correction (after Kumagai and Oba) uses a static permittivity of 7.8 to 8.1 by axis. Of the structures in PBEsol, 24 began from random distortions, at charges of +2, +1, 0 and −1. Where PBEsol left other forms near the best there, the lowest few were relaxed in r²SCAN+rVV10 too. Last, five in PBEsol began from the best structure of a nearby charge. That stage found no clearly lower state that is counted.", "Only the nearest neighbours are listed, so longer bonds may be left out.", "Every value leaves out spin–orbit coupling, which in r²SCAN+rVV10 narrows the host's gap by 0.12 eV (5%).", "The host was relaxed with its symmetry kept. On a coarser k-mesh that both codes took, VASP's gap with the supercell's PAW files differs from our DFT code's in HSE06 by −0.015 eV (−0.5%), and in DD-RSH-CAM by −0.023 eV (−0.6%).", "DD-RSH-CAM's share of exact exchange comes from the electronic permittivity in r²SCAN, and wasn't made self-consistent. Fitted to the screening in the random-phase approximation on r²SCAN's bands, its inverse range is 1.19 Å⁻¹.", "The search can still miss a lower structure. In 91 settled defects of a random sample, twelve further random starting structures at each charge that they held lowered the least energy at some Fermi level by over 0.1 eV in 11, in r²SCAN's first supercell. The median of those falls was 0.4 eV (17% of the gap), and the largest 1.9 eV. Counting unstable charges too, 27 of 424 states fell by over 0.1 eV. This record's values include no such further random structures.", "To scale any error here, 0.1 eV is 3.4% of this crystal's gap in HSE06. The tests and other runs of ours that the methods' notes cite mostly used earlier builds of the programs."], "on r²SCAN+rVV10": ["Aligned by the mean electrostatic potential, HSE06's valence-band top lies 0.35 eV below r²SCAN+rVV10's, and its conduction-band bottom 0.18 eV above r²SCAN+rVV10's, whose gap is 2.42 eV with the supercell's settings. Unless it is said below, a deep level stays put while those edges move, so its depth changes by that edge's shift.", "With r²SCAN+rVV10, VASP also relaxed the states that are stable or nearly so in a larger supercell, of 96 atoms whose images lie 14.2 Å apart, and corrected them likewise. That changed their energies by −0.02 eV at +2, +0.07 eV at +1, +0.06 eV at 0 and +0.10 eV at −1. The results include those changes, while the structures and the relaxation that follows a capture are the first cell's. Any other charge takes the change of the nearest one that was repeated. Counting from the valence-band top, the first cell alone gave (+2/+1) at 1.49 eV; (+1/0) at 2.60 eV.", "No negative state was found to be stable in the gap (though the crossing (0/−1) lies only 0.20 eV inside the conduction band).", "At a charge of +2, it has 4 Se at 2.55 Å, where Zn had 4 Se at 2.46 Å. At a charge of +1, with one unpaired electron and 86% of the atoms' spin on one Zr, it has 4 Se at 2.62 Å, where Zn had 4 Se at 2.46 Å. At a charge of 0, with two unpaired electrons and 90% of the atoms' spin on one Zr, it has 4 Se at 2.69 Å, where Zn had 4 Se at 2.46 Å.", "These energies put the crystal 29 meV per atom above its competing phases of other formulas, which is within the functional's error, so it is taken as level with them, which narrows the chemical potentials' range or fixes them.", "At a charge of +1 the defect can capture a hole from the valence-band top, which frees 1.58 eV. The atoms then move, by 1.9 amu^½ Å in mass-weighted distance, and give 0.37 eV to phonons, so the emission peaks at 1.21 eV. Of that relaxation, 0.13 eV is the correction for the cell's size, mostly for the ions' polarisation beyond it. The motion and its forces are only those within the cell. By the forces that set off that motion, the phonons' mean energy is 28 meV, and so the Huang–Rhys factor is 13. That makes the band 0.24 eV wide at half its height in the cold, and 0.34 eV at 300 K. The two states' parabolas cross 0.98 eV up, which is the classical barrier to capture without light. Any error in HSE06's gap passes into these energies. Stiff modes rule the phonons' mean energy, so the Huang–Rhys factor is a lower bound. This isn't the light of a transition within Zr's own d or f shells, which wasn't calculated. In our tests of an earlier version of this method in GaN, emission peaks were 0.15 to 0.9 eV too low, or 4 to 26% of its gap.", "Where Zr has a partly filled d or f shell, its levels are less sure, since r²SCAN misplaces such a shell.", "With the Fermi level less than 0.80 eV above the valence-band top its energy is below zero, so it would form until it had pushed the Fermi level back.", "HSE06 often makes so wide a gap too narrow, by a few tenths of an eV or, in the widest, by over 2 eV, so levels may lie further from one edge or both than is given, and one just inside the true gap may be missed. The edges' error also passes into the formation energies of charged states, and of those with a shallow or localised carrier.", "The chemical potentials rest on energies at 0 K in r²SCAN+rVV10, by our DFT code, of the elements, the host and any competing phases, each relaxed within its symmetry and searched for lower magnetic states in small cells. Those phases were picked from lists of known and predicted crystals by earlier calculations and learned potentials' estimates, so one may have been missed. Unmeasured cells that seem to be only the host with a little of the guest weren't counted.", "The potentials depend on a compound of which our lists have no measured structure. If it isn't really so stable, the defect would usually cost less."], "on HSE06": ["Our DFT code then relaxed the perfect cell and five of the defect's structures in HSE06, on the same lattice but without dispersion forces. The perfect cell's atoms moved by up to 0.01 Å, which gained 0.00 eV, and the defect's structures were given the same moves beforehand. The valence-band top and the gap of 2.94 eV are HSE06's by our DFT code for the crystal's own cell, whose atoms were relaxed likewise, but on a k-mesh and with its symmetry kept. That hardly changed the gap.", "At each structure's end our DFT code searched for a lower electronic state, with the net spin free. The atoms were held in that search, so it can miss a state that is lower only once they have moved. For the states that count it found none more than 0.03 eV lower.", "With r²SCAN+rVV10, VASP also relaxed the states that are stable or nearly so in a larger supercell, of 96 atoms whose images lie 14.2 Å apart, and corrected them likewise. That changed their energies by −0.02 eV at +2, +0.07 eV at +1, +0.06 eV at 0 and +0.10 eV at −1. HSE06 wasn't run in that cell, and its energies at those charges are given the same changes. Any other charge takes the change of the nearest one that was repeated.", "As the Fermi level rises through the gap, the defect's charge goes from +2 to +1, then 0. (+2/+1) lies 1.55 eV above the valence-band top and 1.40 eV below the conduction-band bottom. (+1/0) lies 2.63 eV above the valence-band top and 0.31 eV below the conduction-band bottom. No negative state was found to be stable in the gap (though the crossing (0/−1) lies only 0.33 eV inside the conduction band).", "Counting from the valence-band top, the study from r²SCAN+rVV10's energies, in the same gap, has (+2/+1) at 1.58 eV; (+1/0) at 2.60 eV.", "At a charge of +2, it has 4 Se at 2.54 Å, where Zn had 4 Se at 2.47 Å. At a charge of +1, with one unpaired electron and 76% of the atoms' spin on one Zr, it has 4 Se at 2.60 Å, where Zn had 4 Se at 2.47 Å. At a charge of 0, with two unpaired electrons and 73% of the atoms' spin on one Zr, it has 4 Se at 2.66 Å, where Zn had 4 Se at 2.47 Å.", "The defect's own relaxation in HSE06 gained 0.01 eV at +2, 0.01 eV at +1, 0.02 eV at 0, 0.02 eV at −1 and 0.02 eV at −2.", "At a charge of +1 the defect can capture a hole from the valence-band top, which frees 1.55 eV. The atoms then move, by 1.9 amu^½ Å in mass-weighted distance, and give 0.39 eV to phonons, so the emission peaks at 1.16 eV. Of that relaxation, 0.15 eV is the correction for the cell's size, mostly for the ions' polarisation beyond it. The motion and its forces are only those within the cell. By the forces that set off that motion, the phonons' mean energy is 29 meV, and so the Huang–Rhys factor is 13. That makes the band 0.25 eV wide at half its height in the cold, and 0.35 eV at 300 K. The two states' parabolas cross 0.87 eV up, which is the classical barrier to capture without light. Any error in HSE06's gap passes into these energies. Stiff modes rule the phonons' mean energy, so the Huang–Rhys factor is a lower bound. This isn't the light of a transition within Zr's own d or f shells, which wasn't calculated. This hybrid's light, as it's calculated here, wasn't checked against measurement.", "Where Zr has a partly filled d or f shell, its levels are less sure, since its starting structures and spins come from semilocal functionals, and a hybrid too can misplace such a shell.", "HSE06 often makes so wide a gap too narrow, by a few tenths of an eV or, in the widest, by over 2 eV, so levels may lie further from one edge or both than is given, and one just inside the true gap may be missed."], "on DD-RSH-CAM": ["Our DFT code then relaxed the perfect cell and five of the defect's structures in DD-RSH-CAM, on the same lattice but without dispersion forces. The perfect cell's atoms moved by up to 0.02 Å, which gained 0.04 eV, and the defect's structures were given the same moves beforehand. The valence-band top and the gap of 3.75 eV are DD-RSH-CAM's by our DFT code for the crystal's own cell, whose atoms were relaxed likewise, but on a k-mesh and with its symmetry kept. That widened the gap by 0.01 eV. DD-RSH-CAM's share of exact exchange falls from 100% at short range to 19% at long range, which is the inverse of the crystal's electronic permittivity, and is half way between at 0.4 Å.", "At each structure's end our DFT code searched for a lower electronic state, with the net spin free. The atoms were held in that search, so it can miss a state that is lower only once they have moved. For the states that count it found none more than 0.03 eV lower.", "With r²SCAN+rVV10, VASP also relaxed the states that are stable or nearly so in a larger supercell, of 96 atoms whose images lie 14.2 Å apart, and corrected them likewise. That changed their energies by −0.02 eV at +2, +0.07 eV at +1, +0.06 eV at 0 and +0.10 eV at −1. DD-RSH-CAM wasn't run in that cell, and its energies at those charges are given the same changes. Any other charge takes the change of the nearest one that was repeated.", "As the Fermi level rises through the gap, the defect's charge goes from +2 to +1, then 0. (+2/+1) lies 1.90 eV above the valence-band top and 1.85 eV below the conduction-band bottom. (+1/0) lies 3.01 eV above the valence-band top and 0.74 eV below the conduction-band bottom. No negative state was found to be stable in the gap (though the crossing (0/−1) lies only 0.21 eV inside the conduction band).", "Counting from the valence-band top, the study from r²SCAN+rVV10's energies, in HSE06's gap of 2.9 eV, has (+2/+1) at 1.58 eV; (+1/0) at 2.60 eV. That puts (+2/+1) 1.37 eV and (+1/0) 0.35 eV below HSE06's conduction-band bottom.", "At a charge of +2, it has 4 Se at 2.53 Å, where Zn had 4 Se at 2.47 Å. At a charge of +1, with one unpaired electron and 77% of the atoms' spin on one Zr, it has 4 Se at 2.60 Å, where Zn had 4 Se at 2.47 Å. At a charge of 0, with two unpaired electrons and 74% of the atoms' spin on one Zr, it has 4 Se at 2.66 Å, where Zn had 4 Se at 2.47 Å.", "The defect's own relaxation in DD-RSH-CAM gained 0.02 eV at +2, 0.02 eV at +1, 0.03 eV at 0, 0.05 eV at −1 and 0.05 eV at −2.", "At a charge of +1 the defect can capture a hole from the valence-band top, which frees 1.90 eV. The atoms then move, by 2.0 amu^½ Å in mass-weighted distance, and give 0.41 eV to phonons, so the emission peaks at 1.49 eV. Of that relaxation, 0.15 eV is the correction for the cell's size, mostly for the ions' polarisation beyond it. The motion and its forces are only those within the cell. By the forces that set off that motion, the phonons' mean energy is 30 meV, and so the Huang–Rhys factor is 14. That makes the band 0.26 eV wide at half its height in the cold, and 0.36 eV at 300 K. The two states' parabolas cross 1.4 eV up, which is the classical barrier to capture without light. Any error in DD-RSH-CAM's gap passes into these energies. Stiff modes rule the phonons' mean energy, so the Huang–Rhys factor is a lower bound. This isn't the light of a transition within Zr's own d or f shells, which wasn't calculated. This hybrid's light, as it's calculated here, wasn't checked against measurement.", "Where Zr has a partly filled d or f shell, its levels are less sure, since its starting structures and spins come from semilocal functionals, and a hybrid too can misplace such a shell."]}, "run_times": ["HSE06 single point, with a search for lower states, in our DFT code, 2 runs (48 atoms): 129 to 174 s each on 8 vCPUs (AMD EPYC, Intel Xeon).", "HSE06 relaxation, with a search for lower states, in our DFT code, 6 runs (48 atoms): 86 to 1,591 s each on 8 vCPUs (AMD EPYC, Intel Xeon).", "HSE06 band edges of the host in our DFT code (4 atoms): 5 s on 16 vCPUs (AMD EPYC).", "HSE06 relaxation of the host's own cell in our DFT code (4 atoms): 27 s on 8 vCPUs (Intel Xeon).", "HSE06 band edges of the host in our DFT code (4 atoms): 19 s on 8 vCPUs (Intel Xeon).", "DD-RSH-CAM single point, with a search for lower states, in our DFT code, 2 runs (48 atoms): 83 to 221 s each on 8 vCPUs (AMD EPYC).", "DD-RSH-CAM relaxation, with a search for lower states, in our DFT code, 6 runs (48 atoms): 173 to 2,271 s each on 8 vCPUs (AMD EPYC, Intel Xeon).", "DD-RSH-CAM band edges of the host in our DFT code (4 atoms): 6 s on 16 vCPUs (AMD EPYC).", "DD-RSH-CAM relaxation of the host's own cell in our DFT code (4 atoms): 16 s on 8 vCPUs (Intel Xeon).", "DD-RSH-CAM band edges of the host in our DFT code (4 atoms): 14 s on 8 vCPUs (Intel Xeon).", "HSE06 single point of a reference in our DFT code, 2 runs (2 atoms): 15 to 18 s each on 8 vCPUs (AMD EPYC).", "r²SCAN+rVV10 single point, with a search for lower states, in our DFT code, 4 runs (48 atoms): 41 to 195 s each on 8 vCPUs (AMD EPYC, Intel Xeon).", "r²SCAN+rVV10 single point of a reference in our DFT code, 2 runs (2 atoms): 4 to 15 s each on 8 vCPUs (AMD EPYC, Intel Xeon).", "G₀W₀ of the host in our DFT code (4 atoms): 22 s on 16 vCPUs (Intel Xeon).", "G₀W₀ of a doped supercell in our DFT code (48 atoms): 44 s on 16 vCPUs (AMD EPYC)."]}